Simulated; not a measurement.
{"formula": "Ba3In4O9", "space_group": "R32", "property": "lattice thermal conductivity", "of": {"temperature_K": 300}, "method": {"name": "harmonic phonons by finite displacements in r²SCAN", "program": "Our DFT code for the forces and phonopy 4.13 for the interpolation, with our own scripts for the force constants and sums", "known_error": "In our tests of r²SCAN, 11 of 136 crystals with a measured structure had an imaginary mode, and in 7 crystals whose lowest mode was at 20i to 73i cm⁻¹, VASP's lay within 9 cm⁻¹ of it."}, "notes": ["Wavevectors q are in the reciprocal axes of the conventional cell.", "The remaining notes are on the crystal's structure and ground state.", "The gap of an oxide of Zn, Cd, In or tetravalent Sn in r²SCAN is often half the real one."], "caution": "Some of these results are doubtful; see the notes after them.", "structure": {"cell": {"a": 5.91, "c": 24.476}, "sites": [["Ba", "3a", 0, 0, 0], ["Ba", "6c", 0, 0, 0.4196], ["In", "6c", 0, 0, 0.1593], ["In", "6c", 0, 0, 0.2822], ["O", "9d", 0.4595, 0, 0], ["O", "18f", 0.0129, 0.5396, 0.4434]], "relaxed_in": "r²SCAN", "starting_structure": "a calculated one, made by putting other elements into a structure from the Materials Project or the Crystallography Open Database and relaxing it with the learned potential PET-OMat"}, "values": {"conductivity_W_per_m_K": null}, "ground_state": {"method": "r²SCAN", "program": "our DFT code", "energy_above_hull_meV_per_atom": 18, "magnetic_order": "none"}, "notes_on_the_results": {"notes": ["No conductivity was calculated, since the Boltzmann equation needs every phonon to be real.", "There are imaginary modes at 2 of the 4 wavevectors that were calculated. The lowest calculated mode is 35i cm⁻¹ at q = (0, 0, 3/2). It has 100% of its kinetic energy on O, and moves the atoms mostly perpendicular to c. O moves furthest. So the crystal would distort at 0 K, unless zero-point motion prevents it. Heat can make such a structure stable, which harmonic phonons can't show."]}, "run_times": {"this_property": ["Our DFT code, r²SCAN single point (16 atoms, 128 k-points): 22 s on 4 vCPUs (AMD EPYC).", "Our DFT code, r²SCAN single point, 78 runs: from 13 s (16 atoms, 128 k-points) to 81 s (32 atoms, 64 k-points) on 16 vCPUs, summing to 35 min.", "Our DFT code, r²SCAN DFPT permittivity and Born charges with their ground state (16 atoms, 108 k-points, further k-points of its own for the field's response): 25 s on 16 vCPUs (AMD EPYC).", "phonopy, phonon spectrum and thermal properties from given force constants (16 atoms): 9 s on 4 vCPUs (Intel Xeon).", "phonopy, phonon density of states from given force constants (16 atoms): 4 s on 4 vCPUs (Intel Xeon).", "Together these used 9.4 vCPU-hours."]}}